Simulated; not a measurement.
{"formula": "Ga7AlSb8", "space_group": "F-43m", "property": "effective masses", "method": {"name": "r²SCAN+rVV10 without spin–orbit coupling or phonons, as the bare bands' conductivity masses, averaged over each edge's carriers at 300 K", "program": "The DFT code and BoltzTraP2 26.3.1", "known_error": "In our tests against HSE06 with spin–orbit coupling, r²SCAN's mean masses were 8% off for the electrons of 12 semiconductors and 13% off for the holes of nine, which were mostly too light."}, "notes": ["The distance to the next band is the least at one k-point, among the states within 0.1 eV of the edge.", "A density-of-states mass gives the effective density of states at 300 K, and can lie under the conductivity mass where a band isn't parabolic.", "Spin–orbit coupling on its heavy atoms can change the masses markedly.", "Spin–orbit coupling splits a degenerate valence top, and in our tests on nine cubic crystals made the holes' density-of-states mass 1.8 times lighter.", "The calculated cell is nearly 8 copies of a smaller one. That folds the bands, so the next band can be the same one, brought from another wavevector.", "The remaining notes are on the crystal's structure and ground state.", "Without spin–orbit coupling, a narrow gap in r²SCAN+rVV10 of a compound of Sb, Te, Hg or Tl can be too wide as well as too narrow.", "With spin–orbit coupling a gap in r²SCAN+rVV10 is usually too narrow, so it needn't be nearer the real one than the gap without."], "structure": {"cell": {"a": 12.222}, "sites": [["Ga", "4a", 0, 0, 0], ["Ga", "24g", 0.0002, 0.25, 0.25], ["Al", "4b", 0.5, 0.5, 0.5], ["Sb", "16e", 0.3746, 0.3746, 0.3746], ["Sb", "16e", 0.875, 0.875, 0.875]], "relaxed_in": "r²SCAN+rVV10", "starting_structure": "an ordered model of a disordered alloy, made by putting other elements into a structure from the Materials Project or the Crystallography Open Database and relaxing it with the learned potential PET-OMat"}, "values": {"electron_mass_mₑ": 0.053, "electron_density_of_states_mass_mₑ": 0.048, "effective_density_of_conduction_states_at_300_K_per_cm3": 2.6e+17, "distance_to_the_next_conduction_band_eV": 0.08, "hole_mass_mₑ": 0.28, "hole_density_of_states_mass_mₑ": 0.99, "effective_density_of_valence_states_at_300_K_per_cm3": 2.5e+19, "distance_to_the_next_valence_band_eV": 0.0}, "ground_state": {"method": "r²SCAN+rVV10", "program": "dft", "energy_above_hull_meV_per_atom": 1, "magnetic_order": "none"}, "notes_on_the_results": {"notes": ["Three bands meet at the valence top."]}, "run_times": {"this_property": ["r²SCAN+rVV10 single point with band energies (16 atoms, 4×4×4 k-mesh, bands at 10 k-points): 21 s on 4 vCPUs (AMD EPYC).", "r²SCAN+rVV10 single point with band energies, 5 runs (16 atoms, 4×4×4 k-mesh): from 20 s (bands at 57 k-points) to 59 s (bands at 320 k-points) on 16 vCPUs (AMD EPYC), summing to 3.3 min.", "BoltzTraP2, band interpolation and Boltzmann transport (16 atoms, 10 bands, 344 irreducible k-points): 5 s on 4 vCPUs (Intel Xeon).", "Together these used 55 vCPU-minutes."]}}